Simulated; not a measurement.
{"formula": "In4Se3S", "space_group": "Pmn2_1", "property": "spontaneous polarisation and its reversal", "method": {"name": "r²SCAN+rVV10, with a search for a non-polar structure from which the Berry phase could be followed, at 0 K", "program": "The DFT code, with our own scripts for that search", "known_error": "In our tests on eight crystals a second program repeated the reference's energy within about 4 meV per atom, but those references all had sound paths to their crystals, and lay less than 200 meV per atom above them."}, "notes": ["The reference was relaxed with its symmetry held, and is given with its own axes, origin and order of sites.", "Of four far references that were found, DFT was given only the one that a learned potential, PET-OMat, chose after relaxing each itself. No value here is the potential's.", "References were sought only in the crystal's primitive cell. An antipolar order that needs a larger cell wasn't tried, and could lie far lower, even below the crystal."], "caution": "Some of these results are doubtful; see the notes after them.", "values": {"spontaneous_polarisation_μC_per_cm2": null, "switching_barrier_upper_bound_meV_per_atom": null, "polar_well_depth_upper_bound_meV_per_atom": 21.0, "ideal_switching_field_upper_bound_MV_per_cm": null, "reference_energy_above_the_crystal_meV_per_atom": 21.0, "reference_structure": {"space_group": "Pmmn", "origin_choice": 2, "cell": {"a": 5.77, "b": 7.962, "c": 9.324}, "sites": [["In", "2a", 0.25, 0.25, 0.0691], ["In", "2b", 0.25, 0.75, 0.207], ["In", "4e", 0.25, 0.5699, 0.6329], ["Se", "2a", 0.25, 0.25, 0.7434], ["Se", "4e", 0.25, 0.0344, 0.3442], ["S", "2b", 0.25, 0.75, 0.9445]]}}, "structure": {"cell": {"a": 8.095, "b": 9.687, "c": 6.522}, "sites": [["In", "2a", 0, 0.1158, 0], ["In", "2a", 0, 0.8678, 0.4914], ["In", "4b", 0.2222, 0.3385, 0.4427], ["Se", "2a", 0, 0.8589, 0.8934], ["Se", "4b", 0.2425, 0.2735, 0.892], ["S", "2a", 0, 0.1121, 0.3845]], "relaxed_in": "r²SCAN+rVV10", "starting_structure": "a calculated one from the Alexandria database"}, "ground_state": {"method": "r²SCAN+rVV10", "program": "dft", "energy_above_hull_meV_per_atom": 139, "magnetic_order": "none"}, "notes_on_the_results": {"notes": ["No polarisation or barrier is given. The reference is a non-polar structure halfway to the reversed crystal, but it has no gap, or one under 0.15 eV, in r²SCAN+rVV10 (whose gaps are usually too narrow). Each atom is taken straight to a nearby place of its kind in the reversed copy, so routes on which a group turns far, and most on which layers slide, aren't tried.", "The search went on to far references, which take a large shear, or a shift of over 1.2 Å for some atom or 0.56 Å as a root mean square. Their paths' values are printed only for comparison, since a real crystal may well not switch by so long a route.", "A far one, in space group Pmna, lies 117 meV per atom above the crystal. Its unrelaxed path's barrier is 160 meV per atom, and it carries 4.6 μC/cm².", "The remaining notes are on the crystal's structure and ground state.", "At its size, the gap in r²SCAN+rVV10 is typically 20 to 40% too narrow, by our tests, and can be under half the real one."]}, "run_times": {"this_property": ["r²SCAN+rVV10 relaxation, 6 runs (16 atoms): from 17 s (96 k-points, 2 steps) to 55 s (54 k-points, 20 steps) on 16 vCPUs (AMD EPYC), summing to 3.3 min.", "The learned potential PET-OMat, screening of polarisation-switching paths (16 atoms, 4 paths): 40 s on 4 vCPUs (AMD EPYC).", "r²SCAN+rVV10 single point with band energies, 2 runs (16 atoms, 54 k-points): 12 s (bands at 28 k-points) and 21 s (bands at 85 k-points) on 16 vCPUs (AMD EPYC).", "r²SCAN+rVV10 single point with Berry-phase polarisation, 11 runs (16 atoms, 80 k-points): 14 to 18 s each on 16 vCPUs (AMD EPYC), summing to 2.9 min.", "Together these used 1.8 vCPU-hours."]}}